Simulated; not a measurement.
{"formula": "LiNiAsO4", "space_group": "Imma", "property": "refractive index and optical absorption", "method": {"name": "r²SCAN+U by independent particles, moved to HSE06's gap, without excitons, local fields, phonons or spin–orbit coupling", "program": "dft", "known_error": "We have no test on magnets, and in our tests on 54 other crystals with direct gaps over 1.2 eV, it missed the refractive index measured below the gap by 3% on average."}, "notes": ["In a magnet one shift for all transitions is crude, and those within an ion's own shell, which colour many such crystals, are missing.", "The onsets share the error of HSE06's gap. In our tests on 44 magnetic insulators of 3d metals, HSE06 missed the measured gap, mostly an edge of absorption, by 0.7 eV on average, and was usually too wide.", "The remaining notes are on the crystal's structure and ground state.", "In our tests on oxides of divalent Mn or Ni, the gap in r²SCAN with a U was mostly too narrow, by up to 1.8 eV.", "r²SCAN+U can choose the wrong magnetic order, or give one to a crystal that really has none."], "values": {"refractive_index_at_long_wavelengths": 1.88, "electronic_permittivity": 3.55, "refractive_index_at_589_nm": 1.92, "refractive_index_at_589_nm_by_polarisation": {"along a": 1.92, "along b": 1.91, "along c": 1.92}, "birefringence_at_long_wavelengths": 0.006, "birefringence_at_589_nm": 0.008, "abbe_number": 40, "onset_of_direct_absorption_at_1_per_μm_eV": 5.18, "onset_above_band_gap_eV": 0.58, "onset_of_direct_absorption_at_10_per_μm_eV": 5.4, "direct_absorption_at_589_nm_per_μm": 0, "efficiency_of_an_ideal_solar_cell_0.5_μm_thick_by_direct_absorption_percent": 0.0}, "structure": {"cell": {"a": 5.684, "b": 5.87, "c": 8.092}, "sites": [["Li", "4c", 0.25, 0.25, 0.25], ["Ni", "4a", 0, 0, 0], ["As", "4e", 0, 0.25, 0.6304], ["O", "8h", 0, 0.0103, 0.7462], ["O", "8i", 0.2436, 0.25, 0.504]], "relaxed_in": "r²SCAN+U (U = 2.4 eV on Ni)", "starting_structure": "a calculated one from the Materials Project"}, "ground_state": {"method": "r²SCAN+U", "program": "dft", "energy_above_hull_meV_per_atom": 2, "magnetic_order": "antiferromagnetic"}, "notes_on_the_results": {"notes": ["Every transition is moved up by 1.18 eV, which makes the least direct gap 4.62 eV, as in HSE06. That is also its band gap, to within 0.02 eV.", "The transition across r²SCAN+U's least direct gap is forbidden or nearly so: its Kane energy 2|p|²/m is under 0.01 eV. The first transition at that point whose mean Kane energy is 1 eV or more lies 0.69 eV higher.", "Direct absorption that is under 1 per μm, but can still matter in a thick piece, begins at the least direct gap of 4.62 eV.", "The polarisations' onsets lie close together: their spread, from where one reaches 1 per μm to where all do, is 0.04 eV.", "Up to 12 eV, the mean ε₂, smoothed by 0.1 eV, has peaks of 2.6 at 7.3 eV and 3.5 at 10.2 eV."]}, "run_times": {"this_property": ["HSE06 single point with band energies (28 atoms, 24 k-points, bands at 5 k-points, spin-polarised): 66 s on 16 vCPUs (Intel Xeon).", "r²SCAN+U single point with independent-particle optics, 2 runs (28 atoms, 150 k-points, spin-polarised): 48 s (1 k-point for the optics, 60 empty bands) and 9.4 min (87 empty bands, k·p interpolation between the k-points) on 16 vCPUs (AMD EPYC).", "Together these used 3.0 vCPU-hours."]}}